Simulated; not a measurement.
{"formula": "Ir3Zn2Si", "space_group": "Cmmm", "property": "optical response and colour of a metal", "method": {"name": "r²SCAN", "program": "dft", "known_error": "In our tests on 21 metals, its reflectance near 633 nm missed the measured one by 4 percentage points in the median, but by 19 to 28 in copper, TiN and AuAl₂, and in an earlier test by 38 in VN."}, "notes": ["The spectrum is that of independent particles, without local fields or spin–orbit coupling. The free electrons' damping isn't calculated, but taken as 0.1 eV. The transitions between bands are smeared by 0.1 eV, and their lifetimes, which would smooth peaks and dips, are left out.", "A reflectance is a flat surface's at normal incidence, and the colour is that of its mirror reflection in daylight. They and ε are means over polarisations. The film is free-standing and has that mean ε, and the sunlight is AM1.5G. The sphere is far smaller than the wavelength, and a value for a range is a mean over photon energy.", "The lowest plasmon is taken as the first energy at which ε₁ rises through zero with an ε₂ under 2, or under 5 if that zero is sharp. The strongest peak of energy loss can lie far higher. Over 8 eV ε₁ often grazes zero, so the plasmon can be many eV wide, and another zero could have counted. Its energy hasn't been tested against measurement."], "values": {"unscreened_plasma_energy_of_free_electrons_eV": 5.97, "least_unscreened_plasma_energy_over_polarisations_eV": 5.83, "polarisation_of_plasmon_and_onset": "none, as they are those of the mean ε", "lowest_plasmon_eV": 20.84, "interband_onset_eV": null, "reflectance_percent": {"450 nm": 45, "550 nm": 45, "633 nm": 47, "650 nm": 47}, "permittivity_at_633_nm": {"ε1": 2.5, "ε2": 15}, "interband_ε2": {"0.5 eV": 24, "0.75 eV": 17, "1 eV": 14, "1.25 eV": 13, "1.5 eV": 15, "2 eV": 15, "3 eV": 13, "5 eV": 7.4}, "colour_CIELAB": {"L*": 73, "a*": 1, "b*": 0, "C*": 1}, "sunlight_absorbed_by_an_opaque_piece_percent": 45, "daylight_through_a_10_nm_film_percent": 30, "width_of_hyperbolic_range_eV": 0.0, "absorption_of_a_small_sphere_in_water_um2_per_um3": {"400 to 700 nm": 15, "700 to 1350 nm": 8.1}, "mean_interband_ε2_from_800_to_2500_nm": 16}, "structure": {"cell": {"a": 4.189, "b": 12.574, "c": 6.031}, "sites": [["Ir", "4k", 0, 0, 0.2582], ["Ir", "8n", 0, 0.3286, 0.2663], ["Zn", "2b", 0.5, 0, 0], ["Zn", "2c", 0.5, 0, 0.5], ["Zn", "4i", 0, 0.1664, 0], ["Si", "4j", 0, 0.1611, 0.5]], "relaxed_in": "r²SCAN", "starting_structure": "a calculated one from the Alexandria database"}, "ground_state": {"method": "r²SCAN", "program": "dft", "energy_above_hull_meV_per_atom": 0, "magnetic_order": "none"}, "notes_on_the_results": {"notes": ["The free electrons' plasma energy is 5.97 eV (6.0 along a, 5.8 along b and 6.1 along c). The mean ε₁ first rises through zero at 1.51 eV, but with an ε₂ of 16 that is too damped to count as a plasmon. The lowest zero that is sharp, or has little loss, is the plasmon at 20.84 eV.", "The mean ε₂ of the transitions between bands is already over 1 at 0.3 eV, the lowest energy that is looked at, so no onset is given. A clear window, in which it stays under 1 just above the plasmon, is looked for only where the plasmon lies under 5 eV.", "The absorption of a small sphere of it in water has no strong, clear peak between 0.5 and 5 eV, but rises to 54 μm² per μm³ by 5 eV. The sphere's plasmon needs ε₁ near −3.5 and a small ε₂.", "From 4.34 eV to 4.65 eV, ε₁ is negative for one polarisation and positive for another. But to count as hyperbolic it has to be larger in size than ε₂ in both, and no such range is 0.05 eV wide. Within that stretch it comes nearest at 4.44 eV, where ε is 0.39 + 11i along a, −0.23 + 10i along b and −0.02 + 9.5i along c."]}, "run_times": {"this_property": ["r²SCAN single point with independent-particle optics (12 atoms, 384 k-points, 161 bands, k·p interpolation between the k-points): 4.0 min on 4 vCPUs (AMD EPYC)."]}}